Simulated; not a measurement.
{"formula": "CsLa2AgSe4", "space_group": "Cmcm", "property": "electric field gradients and quadrupole couplings", "method": {"name": "r²SCAN+rVV10", "program": "dft", "known_error": "In our tests on 74 crystals, 83 quadrupole couplings of various elements lay typically 10% from the measured ones, and within 25% four times in five, though small ones can be far off."}, "notes": ["The gradients are for atoms at rest. Vzz is the tensor's principal value of largest size. A coupling is the size of eQVzz/h, for the isotope's tabulated quadrupole moment Q (Stone, IAEA, INDC(NDS)-0833, 2021). A site's number counts its element's sites in the structure's order.", "The remaining notes are on the crystal's structure and ground state.", "r²SCAN+rVV10 puts Cu's and Ag's filled d levels too high, so such a compound's gap is typically 0.6 to 1.1 eV too narrow, and can close."], "structure": {"cell": {"a": 4.409, "b": 14.926, "c": 15.13}, "sites": [["Cs", "4c", 0, 0.1133, 0.25], ["Ag", "4c", 0, 0.8375, 0.25], ["La", "8f", 0, 0.3674, 0.0633], ["Se", "4a", 0, 0, 0], ["Se", "4c", 0, 0.4338, 0.25], ["Se", "8f", 0, 0.2612, 0.6048]], "relaxed_in": "r²SCAN+rVV10", "starting_structure": "a calculated one, made by putting other elements into a structure from the Materials Project or the Crystallography Open Database and relaxing it with the learned potential PET-OMat"}, "values": {"sites": {"Cs": {"Vzz_1e21_V_per_m2": -1.98, "asymmetry": 0.01, "isotope": "133Cs", "quadrupole_coupling_size_MHz": 0.164, "highest_NQR_line_MHz": 0.035}, "Ag": {"Vzz_1e21_V_per_m2": -3.73, "asymmetry": 0.32}, "La": {"Vzz_1e21_V_per_m2": 2.79, "asymmetry": 0.1, "Vzz_axis": "at 52° to its shortest bond (to Se)", "isotope": "139La", "quadrupole_coupling_size_MHz": 13.9, "highest_NQR_line_MHz": 2.97}, "Se1": {"Vzz_1e21_V_per_m2": 2.85, "asymmetry": 0.32}, "Se2": {"Vzz_1e21_V_per_m2": 11.0, "asymmetry": 0.79}, "Se3": {"Vzz_1e21_V_per_m2": 8.65, "asymmetry": 0.2}}}, "ground_state": {"method": "r²SCAN+rVV10", "program": "dft", "energy_above_hull_meV_per_atom": 0, "magnetic_order": "none"}, "notes_on_the_results": {"notes": ["Among the atoms of La, Vzz lies along 2 different directions."]}, "run_times": {"this_property": ["r²SCAN+rVV10 single point with electric field gradients (16 atoms, 80 k-points): 31 s on 16 vCPUs (Intel Xeon)."]}}